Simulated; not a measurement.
{"formula": "Ba3NbV2O9", "space_group": "Cm", "property": "relaxed structure and formation energy", "method": {"name": "r²SCAN+U (U = 1 eV on V)", "program": "dft", "known_error": "On oxides and halides with a U in our tests, it missed measured formation enthalpies by 0.03 eV per atom and volumes by 1% on average. Its competing phases and elements may have used any of our builds. Put on one zero, their energies agreed within 0.13 meV per atom in nine of ten, but about one magnetic run in fifty ended in another state."}, "notes": ["A learned potential took the relaxation's first steps, and DFT finished it. No distortion of lower symmetry was looked for, except any that an order of spins or orbitals brings, so the crystal may be unstable against one.", "The hull is built from a list of measured and predicted phases of these elements, in the same method. Most of those were relaxed by a learned potential and then loosely by DFT, which in a few left the potential's cell as it was.", "The energies of the metals with a U, and of O₂, F₂ and Cl₂, each have a shift that is fitted to measured formation enthalpies.", "A label such as Ba1 counts that element's sites, in the structure's order.", "The formation energy is relative to bcc Ba, bcc Nb, V's fitted energy and O₂'s fitted energy.", "Our list of phases has no other structure of this formula, so none was compared.", "Its gap is called direct or indirect in the zone of the magnetic cell, which is twice as large as the crystal's primitive cell and folds its bands.", "In our tests on oxides, the gap in r²SCAN with a U missed measured ones by 0.5 eV on average, and was about as often too wide as too narrow.", "r²SCAN+U can choose the wrong magnetic order, or give one to a crystal that really has none.", "With a U, an order of the d orbitals can distort a crystal far more than it really does."], "caution": "Some of these results are doubtful; see the notes after them.", "structure": {"cell": {"a": 9.846, "b": 5.679, "c": 6.965, "beta": 90.03}, "sites": [["Ba", "2a", 0, 0, 0], ["Ba", "2a", 0.3323, 0, 0.6701], ["Ba", "2a", 0.666, 0, 0.3326], ["Nb", "2a", 0.0001, 0, 0.4997], ["V", "2a", 0.3301, 0, 0.1598], ["V", "2a", 0.6666, 0, 0.8482], ["O", "2a", 0.1611, 0, 0.335], ["O", "2a", 0.5113, 0, 0.9872], ["O", "2a", 0.8266, 0, 0.6682], ["O", "4b", 0.0808, 0.2469, 0.6667], ["O", "4b", 0.2522, 0.2521, 0.9991], ["O", "4b", 0.4151, 0.2494, 0.334]], "relaxed_in": "r²SCAN+U (U = 1 eV on V)", "before_relaxation": {"source": "a calculated one from the Alexandria database", "space_group": "P-3m1", "cell": {"a": 5.77, "c": 7.022}, "sites": [["Ba", "1a", 0, 0, 0], ["Ba", "2d", "1/3", "2/3", 0.3307], ["Nb", "1b", 0, 0, 0.5], ["V", "2d", "1/3", "2/3", 0.8442], ["O", "3e", 0.5, 0, 0], ["O", "6i", 0.1661, 0.8339, 0.6677]]}}, "values": {"formation_energy_eV_per_atom": -3.071, "energy_above_hull_meV_per_atom": 19, "band_gap_eV": 1.08, "gap_is_direct": false, "least_direct_gap_eV": 1.13, "density_g_per_cm3": 6.4, "volume_Å3_per_atom": 12.98, "magnetic_order": "antiferromagnetic", "kind_of_order_is_decided_in_this_method": false, "net_moment_μB_per_formula_unit": 0.0, "dimensions_of_bonding": 3, "is_polar": true, "nearest_neighbours_Å": {"V–O": 1.81, "Nb–O": 1.96, "Ba–O": 2.82}, "neighbours": {"Ba1, Ba2 and Ba3": "12 O at 2.82 to 2.88 Å [BaO₁₂ cuboctahedron]", "Nb": "6 O at 1.96 to 2.07 Å [NbO₆ octahedron]", "V1": "6 O at 1.97 to 2.15 Å [VO₆ octahedron]", "V2": "6 O at 1.81 to 2.09 Å [VO₆ octahedron, uneven bonds, angles 87 to 94°]", "O1, O3, O4 and O6": "1 Nb at 1.96 to 2.07 Å, 1 V at 2.01 to 2.09 Å (Nb–O–V 176 to 180°) and 4 Ba at 2.82 to 2.88 Å", "O2": "2 V at 1.81 and 2.15 Å (178° apart) and 4 Ba (1 at 2.82, 2 at 2.84 and 1 at 2.85 Å)", "O5": "2 V at 1.95 and 1.97 Å (177° apart) and 4 Ba (2 at 2.82, 1 at 2.85 and 1 at 2.87 Å)"}, "shortest_distances_of_other_pairs_Å": {"Ba–V": 3.37, "Ba–Nb": 3.48, "V–V": 3.92, "Ba–Ba": 4.0}, "lowest_mixture_of_other_formulas": [{"formula": "Ba2NbVO6", "space_group": "I4/mmm", "share_of_atoms": 0.667, "formation_energy_eV_per_atom": -3.158, "structure_is_from": "the Materials Project"}, {"formula": "Ba3V2O8", "space_group": "R-3m", "share_of_atoms": 0.281, "formation_energy_eV_per_atom": -3.077, "structure_is_from": "the Materials Project"}, {"formula": "BaV10O15", "space_group": "Cmce", "share_of_atoms": 0.047, "formation_energy_eV_per_atom": -2.559, "structure_is_from": "the Materials Project"}, {"formula": "V", "share_of_atoms": 0.005}], "energy_above_that_mixture_meV_per_atom": 19}, "notes_on_the_results": {"notes": ["The lowest orders lie so close that the rougher and the final runs rank them differently, so the kind of order isn't decided.", "The crystal's relaxation began in space group P-3m1 with 15 atoms in the primitive cell, and didn't keep that symmetry.", "Through its 12 O, Ba1 shares faces with 6 Ba, 2 Nb and 6 V, and corners with 12 Ba. Through their 12 O, Ba2 and Ba3 each share faces with 6 Ba, 3 Nb and 5 V, and corners with 12 Ba. Through its 6 O, Nb shares faces with 8 Ba, and corners with 6 V. Through its 6 O, each V shares faces with 8 Ba, and corners with 3 Nb and 3 V (V–O–V 177 to 178°).", "The lowest calculated mixture of competing phases rests on the fitted energy of V, with which that metal's compounds are usually off by 0.1 eV for each of its atoms, and seldom by over 0.3. Alloys and other metal-rich compounds of V are left out in r²SCAN+U, and one of them might lower the mixture.", "Against the structure on which the magnetic orders were first compared, the lowest one's relaxation shifts atoms by up to 0.08 Å.", "Occupations of the d shells' natural orbitals, out of 1 for each spin, with U = 1 eV on V: V1, majority 0.93 × 2, 0.28, 0.23, 0.21 and minority 0.23, 0.19, 0.13, 0.09 × 2; V2, majority 0.96, 0.34, 0.29 × 2, 0.27 and minority 0.30, 0.26, 0.20 × 2, 0.12.", "The electrons with a U may settle in several states, and this is the lowest that a search found in this cell. The orbitals with a U have less symmetry than the starting structure, and the atoms were free to follow."]}, "run_times": {"relaxation_and_ground_state": ["The learned potential PET-OMat, first guess at the structure, which DFT may not use (15 atoms): 9 s on 4 vCPUs (Intel Xeon).", "r²SCAN+U single point, 2 runs (15 atoms, 4×4×4 k-mesh, spin-polarised): 27 to 96 s each on 4 vCPUs (AMD EPYC).", "r²SCAN+U search for the lowest filling of the orbitals, 4 runs (spin-polarised, light settings): from 53 s (30 atoms, 8 k-points) to 3.0 min (15 atoms, 18 k-points) on 4 vCPUs (AMD EPYC), summing to 6.8 min.", "r²SCAN+U single point, 2 runs (15 atoms, 4×4×4 k-mesh, spin-polarised): 31 to 36 s each on 4 vCPUs (AMD EPYC).", "r²SCAN+U relaxation, 14 runs (spin-polarised): from 24 s (15 atoms, 192 k-points, 2 steps) to 4.0 min (60 atoms, 32 k-points, 12 steps) on 16 vCPUs (AMD EPYC), summing to 22 min.", "r²SCAN+U single point, 9 runs: from 18 s (15 atoms, 96 k-points, light settings) to 56 s (30 atoms, 18 k-points, spin-polarised, light settings) on 4 vCPUs (AMD EPYC), summing to 4.8 min.", "r²SCAN+U single point, 37 runs (spin-polarised): from 10 s (15 atoms, 96 k-points, light settings) to 4.9 min (60 atoms, 128 k-points) on 16 vCPUs (AMD EPYC), summing to 25 min.", "r²SCAN+U single point with band energies, 2 runs (30 atoms, 256 k-points, spin-polarised): 2.9 min (bands at 70 k-points) and 3.0 min (bands at 21 k-points) on 16 vCPUs (AMD EPYC).", "Together these used 15 vCPU-hours."]}}